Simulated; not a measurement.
{"formula": "Fe5ZnAl2", "space_group": "I4/mmm", "property": "orbital make-up of the electronic states", "method": {"name": "r²SCAN, with Löwdin's projections of the states", "program": "our DFT code", "known_error": "In our tests on 61 crystals, our DFT code and VASP agreed within 0.05 eV on a centre and 1 point on a share nine times in ten, but another choice of orbitals often changes a share by 10 to 60% of itself, and typically moves a centre by 0.1 eV, or by 0.3 for an early metal's d and 0.7 for a metal's p."}, "notes": ["Our DFT code projects the states on free atoms' orbitals, made orthogonal by Löwdin's method, and our own script averages over energy, so counts and shares are approximate.", "A shell's centre is the mean energy of the middle 80% of its filled states, over all its element's atoms, and its marks are the means around their 10% and 90% points. Its count includes its share of the bonds, so a formally empty shell has one too.", "In our tests against measurement (in arXiv:1505.05245 and arXiv:2007.11150), r²SCAN put the d states of Zn and Cd 1.6 to 3.2 eV too high.", "Energies are from the Fermi level, and states are counted down to −12 eV, or −17 for Zn 3d and Al 3p. A shell may have gaps between its marks, so its centre is a mean and needn't be a level. Weight in a distant band can pull a mark far out, and the centre too.", "Densities of states are of both spins, and are converged to about 5%, except beside narrow peaks and in dips. Those at the Fermi level are averaged over about 0.1 eV, so beside a steep edge they take in its tail.", "The rest of the states lies in shells that aren't named, such as most elements' outer s, or in no orbital, as between the atoms. Most metals' empty p shells aren't projected on, so their neighbours' counts and shares take in part of that weight.", "The remaining notes are on the crystal's structure and ground state.", "r²SCAN puts the magnetic metals Cr, Fe and Co too low in energy beside many of their compounds, so one that has been made can seem unstable, most of all where that element is among its competing phases.", "r²SCAN can give a metal moments that are too large, or that the real one lacks, and can choose the wrong order."], "caution": "The crystal's structure or ground state is in some doubt; see the notes after the results.", "values": {"filled_shells": {"Fe 3d": {"electrons_per_atom": 6.8, "centre_eV": -2.6, "lower_mark_eV": -4.5, "upper_mark_eV": -0.8}, "Zn 3d": {"electrons_per_atom": 9.9, "centre_eV": -7.58, "lower_mark_eV": -7.8, "upper_mark_eV": -7.0}, "Al 3p": {"electrons_per_atom": 2.7, "centre_eV": -4.01, "lower_mark_eV": -7.6, "upper_mark_eV": -1.1}}, "states_at_the_fermi_level_per_eV_per_atom": 0.79, "mean_states_per_eV_per_atom_in_ranges_from_the_fermi_level": {"−1.5 to 0 eV": 0.81, "−0.3 to 0 eV": 0.72, "0 to 0.3 eV": 0.61, "0 to 1.5 eV": 0.64}, "shares_at_the_fermi_level_percent": {"Fe 3d": 80, "Al 3p": 8, "the rest": 11}, "states_at_the_fermi_level_per_eV_per_atom_of_its_element": {"Fe 3d": 1.02, "Zn 3d": 0.014, "Al 3p": 0.27}}, "structure": {"cell": {"a": 5.989, "c": 5.53}, "sites": [["Fe", "2a", 0, 0, 0], ["Fe", "8f", 0.25, 0.25, 0.25], ["Zn", "2b", 0, 0, 0.5], ["Al", "4c", 0, 0.5, 0]], "relaxed_in": "r²SCAN", "starting_structure": "a calculated one from the Alexandria database"}, "ground_state": {"method": "r²SCAN", "program": "our DFT code", "energy_above_hull_meV_per_atom": 125, "magnetic_order": "ferromagnetic"}, "notes_on_the_results": {"notes": ["Within 1.5 eV of the Fermi level the density of states, per eV and atom and averaged over about 0.1 eV, is highest (1.26) at the lower end of that range. Within 1.5 eV of the Fermi level it is lowest (0.39) at +1.35 eV.", "The remaining notes are on the crystal's structure and ground state.", "Started from a learned potential's guess instead, DFT relaxes the crystal into another form, with space group I4/mmm and 12.44 Å³ per atom, which is 81 meV per atom lower, and which the energy above the hull doesn't count."]}, "run_times": {"this_property": ["Our DFT code, r²SCAN single point with density of states (8 atoms, 9×9×9 k-mesh, 16×16×16 k-mesh for the density of states, spin-polarised): 31 s on 16 vCPUs (AMD EPYC)."]}}